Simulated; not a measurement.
{"material": "amorphous Mg₀.₇Al₀.₃O₁.₁₅ on Ge", "family": "amorphous insulators on silicon, germanium and other cubic channels", "design": {"channel": "Ge", "host": "Mg", "guest": "Al", "share": 0.3, "nitrogen": 0}, "what": "one cell of amorphous Mg₀.₇Al₀.₃O₁.₁₅", "formula": "Al18Mg42O69", "method": "Quenched from the melt with the learned potential PET-MAD, which also gave the vibrations, and relaxed with its cell in r²SCAN (our DFT code). The gap with vibrations is from one snapshot, so its difference from the gap at rest is noisy. A gap is at Γ. It passes over one filled level for every 20 anions, and up to as many empty ones that are spread over fewer than ten atoms. The optical permittivity is from r²SCAN in VASP.", "check_against_measurements": {"summary": "This method failed its check, against internal photoemission from one group on 12 channels and photoemission from seven groups on silicon. Between channels, a change in the insulator's conduction edge over the channel's valence edge was 0.68 eV off (root mean square), where 0.5 was allowed and predicting no change gives 0.70. A change of insulator was 0.69 eV off for electrons, against 0.64, and 0.87 for holes, against 0.92. Without silica, both were about twice as far off as predicting no change. Against internal photoemission, the conduction edges of insulators other than silica lay 0.5 eV too low on silicon, on average, and 0.5 eV too high on germanium. Barriers for holes were 0.7 eV too high on average, and Al₂O₃'s and HfO₂'s on silicon 0.9 to 2.3 eV too high. Nine of the alloy channels weren't compared, SiGe among them. The channel's gap, which the barrier for electrons subtracts, is unchecked, as are the density, the permittivity and the bonds.", "properties": {}}, "caveats": ["By our own rule, a cell is partly crystallised if its cations' strongest Bragg peak is over half a perfect crystal's. Glassy ones have 0.15 to 0.4 of it, and some lie between.", "The hybrid's gaps of these glasses can miss those of real films by about 2 eV either way. Silica's is 9.9 eV against a measured 8.9 (Afanas'ev and Stesmans, 2000)."], "quench_ps": 14.4, "partly_crystallised": false, "density_g_cm3": 2.886, "optical_permittivity_zz": 2.784, "gap_ev": {"r2scan": 3.507, "hse06": 4.513, "dielectric_dependent_pbe0": 6.29, "dielectric_dependent_pbe0_with_vibrations": 5.959}, "cations": {"Al": {"anions_around": 4.111, "median_bond_angstrom": 1.774}, "Mg": {"anions_around": 4.476, "median_bond_angstrom": 2.014}}, "largest_force_left_ev_angstrom": 0.039, "structure_from_learned_potential": {"lattice_angstrom": [[11.502, 0.0, 0.0], [0.0, 11.502, 0.0], [0.0, 0.0, 11.502]], "sites_fractional": [["O", 0.9063, 0.1305, 0.6629], ["O", 0.4209, 0.5751, 0.0681], ["Al", 0.8675, 0.7325, 0.8068], ["O", 0.955, 0.6991, 0.2544], ["O", 0.6778, 0.1963, 0.8288], ["Mg", 0.6283, 0.8385, 0.7589], ["O", 0.1819, 0.6794, 0.3912], ["Mg", 0.3423, 0.6143, 0.6627], ["O", 0.8378, 0.4564, 0.3267], ["Al", 0.1569, 0.9477, 0.4287], ["O", 0.6461, 0.5638, 0.0668], ["Mg", 0.4956, 0.1759, 0.939], ["O", 0.3877, 0.1572, 0.5693], ["Al", 0.528, 0.6456, 0.1706], ["O", 0.7397, 0.2726, 0.5778], ["Al", 0.7173, 0.067, 0.9018], ["O", 0.1314, 0.2353, 0.6933], ["Mg", 0.0884, 0.7133, 0.5288], ["Mg", 0.9588, 0.9274, 0.9266], ["O", 0.1459, 0.6689, 0.1243], ["Al", 0.3933, 0.049, 0.6749], ["Al", 0.1336, 0.3423, 0.903], ["Al", 0.4133, 0.8712, 0.299], ["Al", 0.1175, 0.6332, 0.808], ["O", 0.0575, 0.9264, 0.3132], ["O", 0.8503, 0.0642, 0.977], ["Mg", 0.5294, 0.4414, 0.052], ["O", 0.0467, 0.8808, 0.0663], ["O", 0.4153, 0.093, 0.8193], ["Mg", 0.9068, 0.8511, 0.3323], ["Al", 0.3347, 0.0214, 0.0887], ["O", 0.2043, 0.3599, 0.4809], ["O", 0.4669, 0.5939, 0.78], ["O", 0.5398, 0.8769, 0.3888], ["O", 0.6151, 0.7721, 0.1283], ["O", 0.3115, 0.441, 0.6701], ["Mg", 0.701, 0.7041, 0.9862], ["O", 0.7028, 0.536, 0.571], ["Mg", 0.5987, 0.65, 0.4653], ["Al", 0.8061, 0.7906, 0.5397], ["Mg", 0.7487, 0.0455, 0.3844], ["Mg", 0.8099, 0.2986, 0.2719], ["O", 0.6186, 0.0707, 0.5148], ["Mg", 0.0564, 0.1709, 0.312], ["Mg", 0.9037, 0.2639, 0.5557], ["Mg", 0.1792, 0.7958, 0.9944], ["Mg", 0.8798, 0.5496, 0.6121], ["O", 0.5711, 0.5829, 0.3059], ["O", 0.936, 0.2495, 0.3906], ["O", 0.2724, 0.9643, 0.7202], ["O", 0.4538, 0.1603, 0.3349], ["O", 0.5883, 0.4009, 0.7112], ["O", 0.7113, 0.9829, 0.7777], ["Mg", 0.9403, 0.2023, 0.0258], ["Al", 0.2166, 0.3917, 0.3317], ["Mg", 0.3488, 0.6303, 0.3692], ["O", 0.8436, 0.9335, 0.4811], ["O", 0.5749, 0.3419, 0.175], ["O", 0.165, 0.4046, 0.0453], ["O", 0.7155, 0.1565, 0.2601], ["Mg", 0.5218, 0.4205, 0.3106], ["O", 0.7141, 0.6931, 0.8089], ["Mg", 0.0146, 0.4427, 0.1323], ["O", 0.8781, 0.8237, 0.683], ["Mg", 0.4249, 0.6687, 0.9205], ["Mg", 0.6272, 0.576, 0.7282], ["Mg", 0.2947, 0.11, 0.3194], ["O", 0.9815, 0.1055, 0.1667], ["Mg", 0.7237, 0.1253, 0.6698], ["Mg", 0.9428, 0.9682, 0.6156], ["O", 0.2868, 0.9386, 0.9683], ["Al", 0.0738, 0.9825, 0.1718], ["O", 0.5129, 0.3467, 0.914], ["O", 0.3515, 0.4599, 0.3309], ["O", 0.0945, 0.4831, 0.2854], ["O", 0.2124, 0.0494, 0.1723], ["O", 0.7425, 0.7379, 0.3982], ["O", 0.487, 0.9294, 0.6588], ["O", 0.7846, 0.9323, 0.2505], ["Mg", 0.2492, 0.5577, 0.0505], ["O", 0.112, 0.4707, 0.8188], ["Mg", 0.8399, 0.6152, 0.3505], ["Mg", 0.7814, 0.4613, 0.062], ["Mg", 0.3735, 0.4309, 0.5117], ["Mg", 0.8015, 0.058, 0.1466], ["O", 0.9886, 0.2791, 0.8783], ["O", 0.4074, 0.7294, 0.2473], ["O", 0.5315, 0.3424, 0.4768], ["O", 0.9213, 0.676, 0.5061], ["Al", 0.0152, 0.1669, 0.766], ["Mg", 0.9267, 0.4671, 0.871], ["O", 0.398, 0.1618, 0.0792], ["Al", 0.6519, 0.3427, 0.8389], ["O", 0.4316, 0.6035, 0.5173], ["O", 0.8831, 0.3302, 0.1173], ["Al", 0.6492, 0.3894, 0.5705], ["O", 0.1598, 0.102, 0.4345], ["O", 0.9424, 0.6029, 0.7666], ["O", 0.0914, 0.888, 0.5547], ["Al", 0.1006, 0.6461, 0.2685], ["Mg", 0.1406, 0.8626, 0.7191], ["O", 0.3009, 0.9331, 0.379], ["Al", 0.5716, 0.9177, 0.5326], ["O", 0.6541, 0.7978, 0.5886], ["O", 0.5156, 0.8184, 0.9046], ["Mg", 0.2182, 0.204, 0.5526], ["O", 0.9303, 0.5484, 0.0282], ["Mg", 0.6646, 0.8229, 0.2795], ["Mg", 0.4324, 0.424, 0.7812], ["Mg", 0.3983, 0.9163, 0.8386], ["Mg", 0.2253, 0.0703, 0.8522], ["Mg", 0.1406, 0.407, 0.6477], ["Mg", 0.9649, 0.7134, 0.0753], ["O", 0.7617, 0.4287, 0.8887], ["Mg", 0.9813, 0.4156, 0.4045], ["O", 0.8543, 0.7859, 0.9547], ["O", 0.4408, 0.951, 0.1703], ["Mg", 0.5525, 0.9046, 0.0509], ["Al", 0.5085, 0.1814, 0.4719], ["O", 0.6151, 0.0601, 0.0174], ["O", 0.0657, 0.7781, 0.853], ["O", 0.1999, 0.2611, 0.2576], ["Mg", 0.2472, 0.2483, 0.0946], ["O", 0.9781, 0.4191, 0.5761], ["O", 0.179, 0.6776, 0.6708], ["O", 0.2499, 0.657, 0.9062], ["O", 0.2081, 0.2146, 0.9325], ["O", 0.0555, 0.0255, 0.8143], ["Mg", 0.5505, 0.1754, 0.1938]]}, "structure_after_r2scan": {"lattice_angstrom": [[11.366, -0.204, -0.16], [-0.204, 11.449, 0.115], [-0.16, 0.115, 11.548]], "sites_fractional": [["O", 0.9006, 0.1259, 0.6736], ["O", 0.4369, 0.5794, 0.0752], ["Al", 0.8712, 0.7304, 0.8072], ["O", 0.9346, 0.6705, 0.2375], ["O", 0.6768, 0.1949, 0.8375], ["Mg", 0.6301, 0.8302, 0.7576], ["O", 0.1652, 0.6673, 0.3969], ["Mg", 0.3474, 0.6153, 0.6642], ["O", 0.7919, 0.4448, 0.3342], ["Al", 0.1498, 0.9487, 0.43], ["O", 0.693, 0.5639, 0.083], ["Mg", 0.5069, 0.177, 0.9429], ["O", 0.3772, 0.1563, 0.5721], ["Al", 0.507, 0.6615, 0.1919], ["O", 0.7471, 0.2826, 0.5945], ["Al", 0.7172, 0.0603, 0.8984], ["O", 0.1127, 0.2397, 0.6797], ["Mg", 0.0907, 0.7195, 0.5349], ["Mg", 0.9629, 0.929, 0.9299], ["O", 0.146, 0.6593, 0.135], ["Al", 0.3995, 0.0462, 0.6759], ["Al", 0.1437, 0.3481, 0.8998], ["Al", 0.4091, 0.8798, 0.3119], ["Al", 0.1204, 0.6347, 0.8091], ["O", 0.0542, 0.9051, 0.3155], ["O", 0.8541, 0.0616, 0.9724], ["Mg", 0.5565, 0.4515, 0.0634], ["O", 0.0534, 0.8776, 0.0683], ["O", 0.4307, 0.0928, 0.8189], ["Mg", 0.9024, 0.8113, 0.3351], ["Al", 0.3367, 0.0214, 0.0969], ["O", 0.2103, 0.3544, 0.4784], ["O", 0.472, 0.5897, 0.7855], ["O", 0.5393, 0.8861, 0.3965], ["O", 0.6098, 0.7723, 0.1428], ["O", 0.3105, 0.4424, 0.6701], ["Mg", 0.6998, 0.7124, 0.991], ["O", 0.7005, 0.5408, 0.5765], ["Mg", 0.5994, 0.6531, 0.4699], ["Al", 0.8047, 0.7971, 0.5385], ["Mg", 0.8173, 0.0685, 0.3633], ["Mg", 0.758, 0.3107, 0.2389], ["O", 0.6012, 0.0806, 0.5391], ["Mg", 0.0509, 0.1833, 0.3065], ["Mg", 0.9107, 0.2627, 0.5641], ["Mg", 0.1839, 0.7973, 0.9976], ["Mg", 0.8805, 0.5601, 0.5909], ["O", 0.5733, 0.5801, 0.3042], ["O", 0.9207, 0.2281, 0.3961], ["O", 0.2744, 0.9677, 0.7284], ["O", 0.4476, 0.1677, 0.3403], ["O", 0.5787, 0.3942, 0.7078], ["O", 0.7036, 0.9816, 0.7751], ["Mg", 0.9384, 0.2022, 0.0316], ["Al", 0.2106, 0.3912, 0.3312], ["Mg", 0.3305, 0.6323, 0.3792], ["O", 0.8361, 0.943, 0.4824], ["O", 0.5832, 0.339, 0.1865], ["O", 0.1774, 0.4053, 0.0424], ["O", 0.7124, 0.1439, 0.2465], ["Mg", 0.5157, 0.4164, 0.315], ["O", 0.7147, 0.6906, 0.8148], ["Mg", 0.0275, 0.4435, 0.1178], ["O", 0.8751, 0.8297, 0.6883], ["Mg", 0.4278, 0.665, 0.9202], ["Mg", 0.6349, 0.5667, 0.7357], ["Mg", 0.2865, 0.1151, 0.3214], ["O", 0.9825, 0.103, 0.1698], ["Mg", 0.7197, 0.1271, 0.6715], ["Mg", 0.9405, 0.9718, 0.6161], ["O", 0.3021, 0.9375, 0.9745], ["Al", 0.0683, 0.9759, 0.1791], ["O", 0.5277, 0.354, 0.9236], ["O", 0.3456, 0.4678, 0.3249], ["O", 0.0789, 0.4689, 0.2846], ["O", 0.2125, 0.0456, 0.1739], ["O", 0.7397, 0.7332, 0.3888], ["O", 0.4812, 0.9169, 0.6628], ["O", 0.8083, 0.928, 0.2459], ["Mg", 0.2571, 0.5615, 0.0621], ["O", 0.1167, 0.4711, 0.8089], ["Mg", 0.7551, 0.5956, 0.2724], ["Mg", 0.8086, 0.4674, 0.0262], ["Mg", 0.3747, 0.43, 0.5161], ["Mg", 0.784, 0.0446, 0.1316], ["O", 0.998, 0.2763, 0.8839], ["O", 0.395, 0.7358, 0.2617], ["O", 0.5292, 0.3442, 0.4795], ["O", 0.9242, 0.7026, 0.5048], ["Al", 0.0153, 0.1646, 0.7727], ["Mg", 0.9388, 0.4625, 0.8428], ["O", 0.4052, 0.1616, 0.0807], ["Al", 0.6534, 0.3407, 0.8323], ["O", 0.4298, 0.6051, 0.517], ["O", 0.882, 0.3364, 0.1131], ["Al", 0.6514, 0.3915, 0.5725], ["O", 0.1492, 0.1029, 0.4269], ["O", 0.9467, 0.6078, 0.752], ["O", 0.0924, 0.8952, 0.5609], ["Al", 0.0826, 0.633, 0.2722], ["Mg", 0.14, 0.8659, 0.724], ["O", 0.2965, 0.9371, 0.3872], ["Al", 0.5731, 0.9237, 0.5405], ["O", 0.6531, 0.7973, 0.5861], ["O", 0.5224, 0.8128, 0.9109], ["Mg", 0.2094, 0.1987, 0.553], ["O", 0.9593, 0.5446, 0.9976], ["Mg", 0.6668, 0.8489, 0.2906], ["Mg", 0.4299, 0.4188, 0.7864], ["Mg", 0.407, 0.9147, 0.8397], ["Mg", 0.2399, 0.0751, 0.8558], ["Mg", 0.1392, 0.41, 0.6355], ["Mg", 0.9705, 0.707, 0.0676], ["O", 0.7687, 0.4357, 0.8627], ["Mg", 0.9443, 0.4102, 0.3895], ["O", 0.8582, 0.7847, 0.9548], ["O", 0.4459, 0.9561, 0.1821], ["Mg", 0.5426, 0.8998, 0.0566], ["Al", 0.5003, 0.1839, 0.4801], ["O", 0.6236, 0.047, 0.0193], ["O", 0.0692, 0.7761, 0.8568], ["O", 0.2005, 0.2639, 0.2504], ["Mg", 0.2597, 0.2541, 0.0902], ["O", 0.9771, 0.4283, 0.5585], ["O", 0.1878, 0.6853, 0.6767], ["O", 0.2536, 0.6575, 0.9162], ["O", 0.2344, 0.2307, 0.9185], ["O", 0.0658, 0.0294, 0.8253], ["Mg", 0.544, 0.1674, 0.2039]]}, "run_times": ["r²SCAN and HSE06 on the channel's crystal in our DFT code (8 atoms): 44 s on 16 vCPUs (Intel Xeon).", "melt, quench and vibrations of the glass with PET-MAD, 6 runs (129 atoms): 3,215 to 3,412 s each on 4 vCPUs (AMD EPYC).", "r²SCAN relaxation of the glass in our DFT code, 6 runs (129 atoms): 93 to 545 s each on 16 vCPUs (AMD EPYC, Intel Xeon).", "levels of the glass in our DFT code, once with HSE06 and twice with dielectric-dependent PBE0, 6 runs (129 atoms): 276 to 616 s each on 16 vCPUs (AMD EPYC, Intel Xeon).", "melt and quench of the insulator on the channel with PET-MAD, 10 runs (261 atoms): 634 to 2,648 s each on 16 vCPUs (AMD EPYC, Intel Xeon).", "r²SCAN relaxation of the stack in our DFT code, 10 runs (261 atoms): 239 to 465 s each on 16 vCPUs (AMD EPYC, Intel Xeon)."]}